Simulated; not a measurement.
{"series": "recombinative desorption, as the site changes (reaction: Cl* + H* → HCl(g); crystal: Si; face: (001)-2×1; cover of the other sites: none; a guest atom: with one Ga atom just under the site)", "what_changes": "the site", "about": "These values are gathered from the members' own records, and the series may have further members that aren't given here. A pair of members is compared in the methods that have both. The methods disagree on it if two put it in opposite orders, each by more than any stated margin, and it's otherwise too close to tell if one is within that margin. Signs are counted likewise. A percentage is null where the mean size is within the margin. Agreement between methods doesn't show that they're right.", "quantities": [{"quantity": "the reaction energy, in eV", "methods_and_checks": ["Plane-wave PAW DFT on slabs in the DFT code, with no zero-point terms. A learned potential proposed the structures, r²SCAN+rVV10 converged them, and any other method is a single point on those. This sort of step missed our check against measurements. Against 6 measured barriers to the desorption of H₂ from Si, Ge and diamond, and of HCl and HBr from Ge, with zero-point terms added and the lowest of our mechanisms for each, r²SCAN+rVV10 was off by 0.33 eV on average (15% of their mean size), and too high in 4. On the same structures the error was 0.34 eV (15%) in HSE06-D3(BJ), 0.43 eV (19%) in rev-vdW-DF2, 0.49 eV (21%) in RPBE. Of 8 differences over 0.3 eV between those cases, r²SCAN+rVV10 had the right sign in 8, and was off by 0.63 eV (39%) on average. Most of the references rest on desorption peaks with an assumed prefactor, and are uncertain by about 15%. The largest misses, on diamond, are each for one mechanism. RPBE has no dispersion term, so can put a state that dispersion binds, as it does a large adsorbed molecule, far too high. The methods' agreement is therefore also counted without it."], "members": [{"member": "at neighbouring atoms of two dimers in one row (Si–Cl and Si–H)", "r²SCAN+rVV10": 2.76, "HSE06-D3(BJ)": 2.64, "rev-vdW-DF2": 2.35, "RPBE": 2.05}, {"member": "at the two atoms of one dimer (Si–Cl and Si–H)", "note": "Its own record lists a doubt.", "r²SCAN+rVV10": 2.82, "HSE06-D3(BJ)": 2.76, "rev-vdW-DF2": 2.55, "RPBE": 2.27}], "agreement": {"margin": 0.03, "all methods but RPBE": {"on_each_member's_sign": {"agree": 2, "disagree": 0}, "on_each_pair's_order": {"agree": 1, "disagree": 0}}, "all methods": {"on_each_member's_sign": {"agree": 2, "disagree": 0}, "on_each_pair's_order": {"agree": 1, "disagree": 0}}, "HSE06-D3(BJ) against r²SCAN+rVV10": {"on_each_member's_sign": {"agree": 2, "disagree": 0}, "on_each_pair's_order": {"agree": 1, "disagree": 0}, "mean_difference": -0.09, "mean_absolute_difference_as_percent_of_the_mean_size": 3.2, "mean_absolute_difference_in_changes_between_members_as_percent_of_their_mean_size": 100.0}, "rev-vdW-DF2 against r²SCAN+rVV10": {"on_each_member's_sign": {"agree": 2, "disagree": 0}, "on_each_pair's_order": {"agree": 1, "disagree": 0}, "mean_difference": -0.34, "mean_absolute_difference_as_percent_of_the_mean_size": 12.2, "mean_absolute_difference_in_changes_between_members_as_percent_of_their_mean_size": 233.3}, "RPBE against r²SCAN+rVV10": {"on_each_member's_sign": {"agree": 2, "disagree": 0}, "on_each_pair's_order": {"agree": 1, "disagree": 0}, "mean_difference": -0.63, "mean_absolute_difference_as_percent_of_the_mean_size": 22.6, "mean_absolute_difference_in_changes_between_members_as_percent_of_their_mean_size": 266.7}}}]}